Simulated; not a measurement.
{"series": "interstitial H in a stack of amorphous Al₂O₃ on monolayer MoS₂, by its depth at interface 1, monolayer MoS₂ under amorphous Al₂O₃", "what_changes": "its depth, and with it the local bonds and strain, and the potential of any built-in field, which in a glass is an accident of this small cell", "about": "These values are gathered from the members' own records, and the series may have further members that aren't given here. A pair of members is compared in the methods that have both. The methods disagree on it if two put it in opposite orders, each by more than any stated margin, and it's otherwise too close to tell if one is within that margin. Signs are counted likewise. A percentage is null where the mean size is within the margin. Agreement between methods doesn't show that they're right.", "quantities": [{"quantity": "the formation energy of charge −1, in eV, with atoms exchanged with their elements and the Fermi level at the valence edge of monolayer MoS₂", "methods_and_checks": ["Plane-wave PAW DFT, with waves that fade out about a cutoff of 510 eV and end at 561, the one k-point (¼, ¼, ¼) and 0.01 eV of Gaussian smearing. The meta-GGA r²SCAN and the screened hybrid HSE06 each relaxed all the atoms, at a fixed lattice. In this stack r²SCAN has rVV10 and HSE06 has D3(BJ), and the others have no dispersion. In the model that corrects for periodic images, the sheet has its bulk crystal's permittivities over one layer's spacing, and a further 0.6 Å of vacuum, with smoothed edges, parts it from the insulator on each side. That width was fitted to the far atoms' potentials in 58 charged states of such stacks with glasses, and in five with h-BN. Each cell is a periodic stack of 200 to 350 atoms or so, and a charge's images are corrected for in a model of layered dielectrics. Each charge has the lowest form that a search found near that site with the charge kept at the defect. Where a level lies outside the stack's gap, one of its charges is only metastable, and may lie several eV over a form that gives its carrier to the bands. A layer's band edges are calculated apart, in the same functional on a k-mesh, and lined up by the potential at its inner atoms. They are the bulk material's, and lack a thin layer's confinement, though a monolayer's are those of the lone sheet. A crystal's have r²SCAN's shift from spin–orbit coupling, which nothing else has, and a glass's lie in the tails of its bands. Against 10 measured levels of dangling bonds at Si and SiC under SiO₂, HSE06 was 0.58 eV off on average (28% of the gap). That failed our check, as it did no better between like cases than predicting no change. On Si its +1/0 levels were on average 0.31 eV too low (28%), and its 0/−1 levels 0.13 eV too high (12%). On SiC those of a C adatom over a second-layer C, which may not be the measured centre, were 2.01 eV too high (62%). Against 46 measured levels of main-group defects in bulk crystals, placed in the middle of such stacks' channels, HSE06 gave a value for 43, and was 0.13 eV off on average (7% of the gap). That missed our marks, but beat predicting no change between like cases. Against 24 measured levels of transition metals placed likewise, HSE06 was 0.18 eV off on average (13% of the gap). That passed our check. Against 9 measured levels in insulators, which are less surely assigned, HSE06 gave a value for 7, and was 0.54 eV off on average (8% of the insulator's calculated gap), mostly too low. That missed our marks, but beat predicting no change between like cases. Against 36 measured valence offsets at insulators, HSE06 was 0.73 eV off on average (36% of their size), mostly too low. That missed our marks, but beat predicting no change between like cases. HSE06's isotropic hyperfine couplings were a median of 22% from 9 measured ones. That missed our marks, but beat predicting no change between like cases. On amorphous Al₂O₃ on monolayer MoS₂: The disorder of so small a cell leaves a built-in field of about 0.4 V/nm in the film, in HSE06, which shifts its levels with depth."], "members": [{"member": "0.4 Å into the monolayer MoS₂ from interface 1, monolayer MoS₂ under amorphous Al₂O₃ (started beside O134)", "note": "In HSE06's charge 0 the whole sheet has slid along the film, as only so small a cell allows. That is in its energy.", "HSE06": 3.23, "HISS": 3.3, "r²SCAN": 3.03}, {"member": "0.4 Å into the monolayer MoS₂ from interface 1, monolayer MoS₂ under amorphous Al₂O₃ (started beside S24)", "note": "In charge +1 the atoms ended in different forms in HSE06 and r²SCAN, so part of their difference is one of structure. In a cell of twice the area, charge +1 relaxed to other bonds, which is part of its change there.", "HSE06": 3.23, "HISS": 3.33, "r²SCAN": 3.02}, {"member": "0.4 Å into the monolayer MoS₂ from interface 1, monolayer MoS₂ under amorphous Al₂O₃ (started beside O167)", "HSE06": 3.22, "HISS": 3.32, "r²SCAN": 3.02}, {"member": "2.7 Å into the amorphous Al₂O₃ from interface 1, monolayer MoS₂ under amorphous Al₂O₃ (started beside O154)", "note": "In HSE06's charge −1 one of the stack's own H atoms has left its bond (O199–H203) to form H₂, which makes another defect. Its energy and levels include that reaction.", "HSE06": 3.37, "HISS": 3.69, "r²SCAN": 2.91}, {"member": "5.2 Å into the amorphous Al₂O₃ from interface 2, monolayer MoS₂ over amorphous Al₂O₃ (started beside O147)", "note": "Its own record counts from the other face of monolayer MoS₂, whose edge differs by -0.02 eV in HSE06.", "HSE06": 2.54, "HISS": 2.84, "r²SCAN": 2.22}], "agreement": {"margin": 0.05, "all methods": {"on_each_member's_sign": {"agree": 5, "disagree": 0}, "on_each_pair's_order": {"agree": 4, "disagree": 3, "too_close_to_tell": 3}}, "HISS against HSE06": {"on_each_member's_sign": {"agree": 5, "disagree": 0}, "on_each_pair's_order": {"agree": 7, "disagree": 0, "too_close_to_tell": 3}, "mean_difference": 0.178, "mean_absolute_difference_as_percent_of_the_mean_size": 5.7, "mean_absolute_difference_in_changes_between_members_as_percent_of_their_mean_size": 41.9}, "r²SCAN against HSE06": {"on_each_member's_sign": {"agree": 5, "disagree": 0}, "on_each_pair's_order": {"agree": 4, "disagree": 3, "too_close_to_tell": 3}, "mean_difference": -0.278, "mean_absolute_difference_as_percent_of_the_mean_size": 8.9, "mean_absolute_difference_in_changes_between_members_as_percent_of_their_mean_size": 38.3}}}, {"quantity": "the level 0/−1, in eV over the valence edge of monolayer MoS₂", "methods_and_checks": ["Plane-wave PAW DFT, with waves that fade out about a cutoff of 510 eV and end at 561, the one k-point (¼, ¼, ¼) and 0.01 eV of Gaussian smearing. The meta-GGA r²SCAN and the screened hybrid HSE06 each relaxed all the atoms, at a fixed lattice. In this stack r²SCAN has rVV10 and HSE06 has D3(BJ), and the others have no dispersion. In the model that corrects for periodic images, the sheet has its bulk crystal's permittivities over one layer's spacing, and a further 0.6 Å of vacuum, with smoothed edges, parts it from the insulator on each side. That width was fitted to the far atoms' potentials in 58 charged states of such stacks with glasses, and in five with h-BN. Each cell is a periodic stack of 200 to 350 atoms or so, and a charge's images are corrected for in a model of layered dielectrics. Each charge has the lowest form that a search found near that site with the charge kept at the defect. Where a level lies outside the stack's gap, one of its charges is only metastable, and may lie several eV over a form that gives its carrier to the bands. A layer's band edges are calculated apart, in the same functional on a k-mesh, and lined up by the potential at its inner atoms. They are the bulk material's, and lack a thin layer's confinement, though a monolayer's are those of the lone sheet. A crystal's have r²SCAN's shift from spin–orbit coupling, which nothing else has, and a glass's lie in the tails of its bands. Against 10 measured levels of dangling bonds at Si and SiC under SiO₂, HSE06 was 0.58 eV off on average (28% of the gap). That failed our check, as it did no better between like cases than predicting no change. On Si its +1/0 levels were on average 0.31 eV too low (28%), and its 0/−1 levels 0.13 eV too high (12%). On SiC those of a C adatom over a second-layer C, which may not be the measured centre, were 2.01 eV too high (62%). Against 46 measured levels of main-group defects in bulk crystals, placed in the middle of such stacks' channels, HSE06 gave a value for 43, and was 0.13 eV off on average (7% of the gap). That missed our marks, but beat predicting no change between like cases. Against 24 measured levels of transition metals placed likewise, HSE06 was 0.18 eV off on average (13% of the gap). That passed our check. Against 9 measured levels in insulators, which are less surely assigned, HSE06 gave a value for 7, and was 0.54 eV off on average (8% of the insulator's calculated gap), mostly too low. That missed our marks, but beat predicting no change between like cases. Against 36 measured valence offsets at insulators, HSE06 was 0.73 eV off on average (36% of their size), mostly too low. That missed our marks, but beat predicting no change between like cases. HSE06's isotropic hyperfine couplings were a median of 22% from 9 measured ones. That missed our marks, but beat predicting no change between like cases. On amorphous Al₂O₃ on monolayer MoS₂: The disorder of so small a cell leaves a built-in field of about 0.4 V/nm in the film, in HSE06, which shifts its levels with depth."], "members": [{"member": "in charge 0, 0.4 Å into the monolayer MoS₂ from interface 1, monolayer MoS₂ under amorphous Al₂O₃; in charge −1, 0.4 Å into the monolayer MoS₂ from interface 1, monolayer MoS₂ under amorphous Al₂O₃ (started beside O134)", "note": "In HSE06 these two charges are never the lowest together. In HSE06's charge 0 the whole sheet has slid along the film, as only so small a cell allows. That is in its energy.", "HSE06": 1.87, "TASK": 1.67, "r²SCAN": 1.57}, {"member": "in charge 0, 2.4 Å into the amorphous Al₂O₃ from interface 1, monolayer MoS₂ under amorphous Al₂O₃; in charge −1, 2.7 Å into the amorphous Al₂O₃ from interface 1, monolayer MoS₂ under amorphous Al₂O₃ (started beside O154)", "note": "In HSE06 these two charges are never the lowest together. In HSE06's charge −1 one of the stack's own H atoms has left its bond (O199–H203) to form H₂, which makes another defect. Its energy and levels include that reaction.", "HSE06": 1.16, "HISS": 1.36, "TASK": 0.65, "r²SCAN": 0.79}, {"member": "in charge 0, 5.7 Å into the amorphous Al₂O₃ from interface 2, monolayer MoS₂ over amorphous Al₂O₃; in charge −1, 5.2 Å into the amorphous Al₂O₃ from interface 2, monolayer MoS₂ over amorphous Al₂O₃ (started beside O147)", "note": "In HSE06 these two charges are never the lowest together. Its own record counts from the other face of monolayer MoS₂, whose edge differs by -0.02 eV in HSE06.", "HSE06": 0.31, "HISS": 0.42, "TASK": -0.21, "r²SCAN": 0.12}], "agreement": {"margin": 0.05, "TASK against HSE06": {"on_each_member's_sign": {"agree": 2, "disagree": 1}, "on_each_pair's_order": {"agree": 3, "disagree": 0}, "mean_difference": -0.41, "mean_absolute_difference_as_percent_of_the_mean_size": 36.8, "mean_absolute_difference_in_changes_between_members_as_percent_of_their_mean_size": 20.5}, "r²SCAN against HSE06": {"on_each_member's_sign": {"agree": 3, "disagree": 0}, "on_each_pair's_order": {"agree": 3, "disagree": 0}, "mean_difference": -0.287, "mean_absolute_difference_as_percent_of_the_mean_size": 25.7, "mean_absolute_difference_in_changes_between_members_as_percent_of_their_mean_size": 11.5}, "HISS against HSE06": {"on_each_member's_sign": {"agree": 2, "disagree": 0}, "on_each_pair's_order": {"agree": 1, "disagree": 0}, "mean_difference": 0.155, "mean_absolute_difference_as_percent_of_the_mean_size": 21.1, "mean_absolute_difference_in_changes_between_members_as_percent_of_their_mean_size": 10.6}}}, {"quantity": "the formation energy of charge 0, in eV, with atoms exchanged with their elements", "methods_and_checks": ["Plane-wave PAW DFT, with waves that fade out about a cutoff of 510 eV and end at 561, the one k-point (¼, ¼, ¼) and 0.01 eV of Gaussian smearing. The meta-GGA r²SCAN and the screened hybrid HSE06 each relaxed all the atoms, at a fixed lattice. In this stack r²SCAN has rVV10 and HSE06 has D3(BJ), and the others have no dispersion. In the model that corrects for periodic images, the sheet has its bulk crystal's permittivities over one layer's spacing, and a further 0.6 Å of vacuum, with smoothed edges, parts it from the insulator on each side. That width was fitted to the far atoms' potentials in 58 charged states of such stacks with glasses, and in five with h-BN. Each cell is a periodic stack of 200 to 350 atoms or so, and a charge's images are corrected for in a model of layered dielectrics. Each charge has the lowest form that a search found near that site with the charge kept at the defect. Where a level lies outside the stack's gap, one of its charges is only metastable, and may lie several eV over a form that gives its carrier to the bands. A layer's band edges are calculated apart, in the same functional on a k-mesh, and lined up by the potential at its inner atoms. They are the bulk material's, and lack a thin layer's confinement, though a monolayer's are those of the lone sheet. A crystal's have r²SCAN's shift from spin–orbit coupling, which nothing else has, and a glass's lie in the tails of its bands. Against 10 measured levels of dangling bonds at Si and SiC under SiO₂, HSE06 was 0.58 eV off on average (28% of the gap). That failed our check, as it did no better between like cases than predicting no change. On Si its +1/0 levels were on average 0.31 eV too low (28%), and its 0/−1 levels 0.13 eV too high (12%). On SiC those of a C adatom over a second-layer C, which may not be the measured centre, were 2.01 eV too high (62%). Against 46 measured levels of main-group defects in bulk crystals, placed in the middle of such stacks' channels, HSE06 gave a value for 43, and was 0.13 eV off on average (7% of the gap). That missed our marks, but beat predicting no change between like cases. Against 24 measured levels of transition metals placed likewise, HSE06 was 0.18 eV off on average (13% of the gap). That passed our check. Against 9 measured levels in insulators, which are less surely assigned, HSE06 gave a value for 7, and was 0.54 eV off on average (8% of the insulator's calculated gap), mostly too low. That missed our marks, but beat predicting no change between like cases. Against 36 measured valence offsets at insulators, HSE06 was 0.73 eV off on average (36% of their size), mostly too low. That missed our marks, but beat predicting no change between like cases. HSE06's isotropic hyperfine couplings were a median of 22% from 9 measured ones. That missed our marks, but beat predicting no change between like cases. On amorphous Al₂O₃ on monolayer MoS₂: The disorder of so small a cell leaves a built-in field of about 0.4 V/nm in the film, in HSE06, which shifts its levels with depth."], "members": [{"member": "0.4 Å into the monolayer MoS₂ from interface 1, monolayer MoS₂ under amorphous Al₂O₃ (started beside O134)", "note": "In HSE06's charge 0 the whole sheet has slid along the film, as only so small a cell allows. That is in its energy.", "HSE06": 1.36, "r²SCAN": 1.46}, {"member": "2.4 Å into the amorphous Al₂O₃ from interface 1, monolayer MoS₂ under amorphous Al₂O₃ (started beside O154)", "note": "In HSE06's charge −1 one of the stack's own H atoms has left its bond (O199–H203) to form H₂, which makes another defect. Its energy and levels include that reaction.", "HSE06": 2.21, "HISS": 2.32, "r²SCAN": 2.12}, {"member": "5.7 Å into the amorphous Al₂O₃ from interface 2, monolayer MoS₂ over amorphous Al₂O₃ (started beside O147)", "note": "Its own record counts from the other face of monolayer MoS₂, whose edge differs by -0.02 eV in HSE06.", "HSE06": 2.23, "HISS": 2.41, "r²SCAN": 2.1}], "agreement": {"margin": 0.05, "all methods": {"on_each_member's_sign": {"agree": 3, "disagree": 0}, "on_each_pair's_order": {"agree": 2, "disagree": 0, "too_close_to_tell": 1}}, "r²SCAN against HSE06": {"on_each_member's_sign": {"agree": 3, "disagree": 0}, "on_each_pair's_order": {"agree": 2, "disagree": 0, "too_close_to_tell": 1}, "mean_difference": -0.04, "mean_absolute_difference_as_percent_of_the_mean_size": 5.5, "mean_absolute_difference_in_changes_between_members_as_percent_of_their_mean_size": 26.4}, "HISS against HSE06": {"on_each_member's_sign": {"agree": 2, "disagree": 0}, "on_each_pair's_order": {"agree": 0, "disagree": 0, "too_close_to_tell": 1}, "mean_difference": 0.145, "mean_absolute_difference_as_percent_of_the_mean_size": 6.5, "mean_absolute_difference_in_changes_between_members_as_percent_of_their_mean_size": null}}}, {"quantity": "the level +1/−1, in eV over the valence edge of monolayer MoS₂", "methods_and_checks": ["Plane-wave PAW DFT, with waves that fade out about a cutoff of 510 eV and end at 561, the one k-point (¼, ¼, ¼) and 0.01 eV of Gaussian smearing. The meta-GGA r²SCAN and the screened hybrid HSE06 each relaxed all the atoms, at a fixed lattice. In this stack r²SCAN has rVV10 and HSE06 has D3(BJ), and the others have no dispersion. In the model that corrects for periodic images, the sheet has its bulk crystal's permittivities over one layer's spacing, and a further 0.6 Å of vacuum, with smoothed edges, parts it from the insulator on each side. That width was fitted to the far atoms' potentials in 58 charged states of such stacks with glasses, and in five with h-BN. Each cell is a periodic stack of 200 to 350 atoms or so, and a charge's images are corrected for in a model of layered dielectrics. Each charge has the lowest form that a search found near that site with the charge kept at the defect. Where a level lies outside the stack's gap, one of its charges is only metastable, and may lie several eV over a form that gives its carrier to the bands. A layer's band edges are calculated apart, in the same functional on a k-mesh, and lined up by the potential at its inner atoms. They are the bulk material's, and lack a thin layer's confinement, though a monolayer's are those of the lone sheet. A crystal's have r²SCAN's shift from spin–orbit coupling, which nothing else has, and a glass's lie in the tails of its bands. Against 10 measured levels of dangling bonds at Si and SiC under SiO₂, HSE06 was 0.58 eV off on average (28% of the gap). That failed our check, as it did no better between like cases than predicting no change. On Si its +1/0 levels were on average 0.31 eV too low (28%), and its 0/−1 levels 0.13 eV too high (12%). On SiC those of a C adatom over a second-layer C, which may not be the measured centre, were 2.01 eV too high (62%). Against 46 measured levels of main-group defects in bulk crystals, placed in the middle of such stacks' channels, HSE06 gave a value for 43, and was 0.13 eV off on average (7% of the gap). That missed our marks, but beat predicting no change between like cases. Against 24 measured levels of transition metals placed likewise, HSE06 was 0.18 eV off on average (13% of the gap). That passed our check. Against 9 measured levels in insulators, which are less surely assigned, HSE06 gave a value for 7, and was 0.54 eV off on average (8% of the insulator's calculated gap), mostly too low. That missed our marks, but beat predicting no change between like cases. Against 36 measured valence offsets at insulators, HSE06 was 0.73 eV off on average (36% of their size), mostly too low. That missed our marks, but beat predicting no change between like cases. HSE06's isotropic hyperfine couplings were a median of 22% from 9 measured ones. That missed our marks, but beat predicting no change between like cases. On amorphous Al₂O₃ on monolayer MoS₂: The disorder of so small a cell leaves a built-in field of about 0.4 V/nm in the film, in HSE06, which shifts its levels with depth."], "members": [{"member": "in charge +1, 0.4 Å into the amorphous Al₂O₃ from interface 1, monolayer MoS₂ under amorphous Al₂O₃; in charge −1, 0.4 Å into the monolayer MoS₂ from interface 1, monolayer MoS₂ under amorphous Al₂O₃ (started beside O167)", "HSE06": 2.72, "HISS": 2.82, "TASK": 2.73, "r²SCAN": 2.39}, {"member": "in charge +1, 1.0 Å into the amorphous Al₂O₃ from interface 1, monolayer MoS₂ under amorphous Al₂O₃; in charge −1, 0.4 Å into the monolayer MoS₂ from interface 1, monolayer MoS₂ under amorphous Al₂O₃ (started beside S24)", "note": "In charge +1 the atoms ended in different forms in HSE06 and r²SCAN, so part of their difference is one of structure. In a cell of twice the area, charge +1 relaxed to other bonds, which is part of its change there.", "HSE06": 2.77, "HISS": 2.87, "TASK": 2.71, "r²SCAN": 2.39}, {"member": "in charge +1, 2.3 Å into the amorphous Al₂O₃ from interface 1, monolayer MoS₂ under amorphous Al₂O₃; in charge −1, 0.4 Å into the monolayer MoS₂ from interface 1, monolayer MoS₂ under amorphous Al₂O₃ (started beside O134)", "note": "In HSE06's charge 0 the whole sheet has slid along the film, as only so small a cell allows. That is in its energy.", "HSE06": 2.9, "HISS": 2.97, "TASK": 2.83, "r²SCAN": 2.58}, {"member": "in charge +1, 1.1 Å into the amorphous Al₂O₃ from interface 1, monolayer MoS₂ under amorphous Al₂O₃; in charge −1, 2.7 Å into the amorphous Al₂O₃ from interface 1, monolayer MoS₂ under amorphous Al₂O₃ (started beside O154)", "note": "In HSE06's charge −1 one of the stack's own H atoms has left its bond (O199–H203) to form H₂, which makes another defect. Its energy and levels include that reaction.", "HSE06": 2.81, "HISS": 3.01, "TASK": 2.52, "r²SCAN": 2.33}, {"member": "in charge +1, 6.0 Å into the amorphous Al₂O₃ from interface 1, monolayer MoS₂ under amorphous Al₂O₃; in charge −1, 5.2 Å into the amorphous Al₂O₃ from interface 2, monolayer MoS₂ over amorphous Al₂O₃ (started beside O147)", "note": "Its own record counts from the other face of monolayer MoS₂, whose edge differs by -0.02 eV in HSE06.", "HSE06": 2.42, "HISS": 2.62, "TASK": 1.98, "r²SCAN": 2.02}], "agreement": {"margin": 0.05, "HISS against HSE06": {"on_each_member's_sign": {"agree": 5, "disagree": 0}, "on_each_pair's_order": {"agree": 7, "disagree": 0, "too_close_to_tell": 3}, "mean_difference": 0.134, "mean_absolute_difference_as_percent_of_the_mean_size": 4.9, "mean_absolute_difference_in_changes_between_members_as_percent_of_their_mean_size": 34.3}, "TASK against HSE06": {"on_each_member's_sign": {"agree": 5, "disagree": 0}, "on_each_pair's_order": {"agree": 7, "disagree": 1, "too_close_to_tell": 2}, "mean_difference": -0.17, "mean_absolute_difference_as_percent_of_the_mean_size": 6.4, "mean_absolute_difference_in_changes_between_members_as_percent_of_their_mean_size": 107.6}, "r²SCAN against HSE06": {"on_each_member's_sign": {"agree": 5, "disagree": 0}, "on_each_pair's_order": {"agree": 7, "disagree": 1, "too_close_to_tell": 2}, "mean_difference": -0.382, "mean_absolute_difference_as_percent_of_the_mean_size": 14.0, "mean_absolute_difference_in_changes_between_members_as_percent_of_their_mean_size": 37.1}}}, {"quantity": "the formation energy of charge +1, in eV, with atoms exchanged with their elements and the Fermi level at the valence edge of monolayer MoS₂", "methods_and_checks": ["Plane-wave PAW DFT, with waves that fade out about a cutoff of 510 eV and end at 561, the one k-point (¼, ¼, ¼) and 0.01 eV of Gaussian smearing. The meta-GGA r²SCAN and the screened hybrid HSE06 each relaxed all the atoms, at a fixed lattice. In this stack r²SCAN has rVV10 and HSE06 has D3(BJ), and the others have no dispersion. In the model that corrects for periodic images, the sheet has its bulk crystal's permittivities over one layer's spacing, and a further 0.6 Å of vacuum, with smoothed edges, parts it from the insulator on each side. That width was fitted to the far atoms' potentials in 58 charged states of such stacks with glasses, and in five with h-BN. Each cell is a periodic stack of 200 to 350 atoms or so, and a charge's images are corrected for in a model of layered dielectrics. Each charge has the lowest form that a search found near that site with the charge kept at the defect. Where a level lies outside the stack's gap, one of its charges is only metastable, and may lie several eV over a form that gives its carrier to the bands. A layer's band edges are calculated apart, in the same functional on a k-mesh, and lined up by the potential at its inner atoms. They are the bulk material's, and lack a thin layer's confinement, though a monolayer's are those of the lone sheet. A crystal's have r²SCAN's shift from spin–orbit coupling, which nothing else has, and a glass's lie in the tails of its bands. Against 10 measured levels of dangling bonds at Si and SiC under SiO₂, HSE06 was 0.58 eV off on average (28% of the gap). That failed our check, as it did no better between like cases than predicting no change. On Si its +1/0 levels were on average 0.31 eV too low (28%), and its 0/−1 levels 0.13 eV too high (12%). On SiC those of a C adatom over a second-layer C, which may not be the measured centre, were 2.01 eV too high (62%). Against 46 measured levels of main-group defects in bulk crystals, placed in the middle of such stacks' channels, HSE06 gave a value for 43, and was 0.13 eV off on average (7% of the gap). That missed our marks, but beat predicting no change between like cases. Against 24 measured levels of transition metals placed likewise, HSE06 was 0.18 eV off on average (13% of the gap). That passed our check. Against 9 measured levels in insulators, which are less surely assigned, HSE06 gave a value for 7, and was 0.54 eV off on average (8% of the insulator's calculated gap), mostly too low. That missed our marks, but beat predicting no change between like cases. Against 36 measured valence offsets at insulators, HSE06 was 0.73 eV off on average (36% of their size), mostly too low. That missed our marks, but beat predicting no change between like cases. HSE06's isotropic hyperfine couplings were a median of 22% from 9 measured ones. That missed our marks, but beat predicting no change between like cases. On amorphous Al₂O₃ on monolayer MoS₂: The disorder of so small a cell leaves a built-in field of about 0.4 V/nm in the film, in HSE06, which shifts its levels with depth."], "members": [{"member": "0.4 Å into the amorphous Al₂O₃ from interface 1, monolayer MoS₂ under amorphous Al₂O₃ (started beside O167)", "HSE06": -2.22, "HISS": -2.33, "r²SCAN": -1.75}, {"member": "1.0 Å into the amorphous Al₂O₃ from interface 1, monolayer MoS₂ under amorphous Al₂O₃ (started beside S24)", "note": "In charge +1 the atoms ended in different forms in HSE06 and r²SCAN, so part of their difference is one of structure. In a cell of twice the area, charge +1 relaxed to other bonds, which is part of its change there.", "HSE06": -2.31, "HISS": -2.41, "r²SCAN": -1.75}, {"member": "1.1 Å into the amorphous Al₂O₃ from interface 1, monolayer MoS₂ under amorphous Al₂O₃ (started beside O154)", "note": "In HSE06's charge −1 one of the stack's own H atoms has left its bond (O199–H203) to form H₂, which makes another defect. Its energy and levels include that reaction.", "HSE06": -2.24, "HISS": -2.33, "r²SCAN": -1.76}, {"member": "2.3 Å into the amorphous Al₂O₃ from interface 1, monolayer MoS₂ under amorphous Al₂O₃ (started beside O134)", "note": "In HSE06's charge 0 the whole sheet has slid along the film, as only so small a cell allows. That is in its energy.", "HSE06": -2.57, "HISS": -2.65, "r²SCAN": -2.13}, {"member": "6.0 Å into the amorphous Al₂O₃ from interface 1, monolayer MoS₂ under amorphous Al₂O₃ (started beside O147)", "note": "Its own record counts from the other face of monolayer MoS₂, whose edge differs by -0.02 eV in HSE06.", "HSE06": -2.29, "HISS": -2.4, "r²SCAN": -1.82}], "agreement": {"margin": 0.05, "all methods": {"on_each_member's_sign": {"agree": 5, "disagree": 0}, "on_each_pair's_order": {"agree": 5, "disagree": 0, "too_close_to_tell": 5}}, "HISS against HSE06": {"on_each_member's_sign": {"agree": 5, "disagree": 0}, "on_each_pair's_order": {"agree": 7, "disagree": 0, "too_close_to_tell": 3}, "mean_difference": -0.098, "mean_absolute_difference_as_percent_of_the_mean_size": 4.2, "mean_absolute_difference_in_changes_between_members_as_percent_of_their_mean_size": 10.4}, "r²SCAN against HSE06": {"on_each_member's_sign": {"agree": 5, "disagree": 0}, "on_each_pair's_order": {"agree": 5, "disagree": 0, "too_close_to_tell": 5}, "mean_difference": 0.484, "mean_absolute_difference_as_percent_of_the_mean_size": 20.8, "mean_absolute_difference_in_changes_between_members_as_percent_of_their_mean_size": 32.5}}}, {"quantity": "the level +1/0, in eV over the valence edge of monolayer MoS₂", "methods_and_checks": ["Plane-wave PAW DFT, with waves that fade out about a cutoff of 510 eV and end at 561, the one k-point (¼, ¼, ¼) and 0.01 eV of Gaussian smearing. The meta-GGA r²SCAN and the screened hybrid HSE06 each relaxed all the atoms, at a fixed lattice. In this stack r²SCAN has rVV10 and HSE06 has D3(BJ), and the others have no dispersion. In the model that corrects for periodic images, the sheet has its bulk crystal's permittivities over one layer's spacing, and a further 0.6 Å of vacuum, with smoothed edges, parts it from the insulator on each side. That width was fitted to the far atoms' potentials in 58 charged states of such stacks with glasses, and in five with h-BN. Each cell is a periodic stack of 200 to 350 atoms or so, and a charge's images are corrected for in a model of layered dielectrics. Each charge has the lowest form that a search found near that site with the charge kept at the defect. Where a level lies outside the stack's gap, one of its charges is only metastable, and may lie several eV over a form that gives its carrier to the bands. A layer's band edges are calculated apart, in the same functional on a k-mesh, and lined up by the potential at its inner atoms. They are the bulk material's, and lack a thin layer's confinement, though a monolayer's are those of the lone sheet. A crystal's have r²SCAN's shift from spin–orbit coupling, which nothing else has, and a glass's lie in the tails of its bands. Against 10 measured levels of dangling bonds at Si and SiC under SiO₂, HSE06 was 0.58 eV off on average (28% of the gap). That failed our check, as it did no better between like cases than predicting no change. On Si its +1/0 levels were on average 0.31 eV too low (28%), and its 0/−1 levels 0.13 eV too high (12%). On SiC those of a C adatom over a second-layer C, which may not be the measured centre, were 2.01 eV too high (62%). Against 46 measured levels of main-group defects in bulk crystals, placed in the middle of such stacks' channels, HSE06 gave a value for 43, and was 0.13 eV off on average (7% of the gap). That missed our marks, but beat predicting no change between like cases. Against 24 measured levels of transition metals placed likewise, HSE06 was 0.18 eV off on average (13% of the gap). That passed our check. Against 9 measured levels in insulators, which are less surely assigned, HSE06 gave a value for 7, and was 0.54 eV off on average (8% of the insulator's calculated gap), mostly too low. That missed our marks, but beat predicting no change between like cases. Against 36 measured valence offsets at insulators, HSE06 was 0.73 eV off on average (36% of their size), mostly too low. That missed our marks, but beat predicting no change between like cases. HSE06's isotropic hyperfine couplings were a median of 22% from 9 measured ones. That missed our marks, but beat predicting no change between like cases. On amorphous Al₂O₃ on monolayer MoS₂: The disorder of so small a cell leaves a built-in field of about 0.4 V/nm in the film, in HSE06, which shifts its levels with depth."], "members": [{"member": "in charge +1, 2.3 Å into the amorphous Al₂O₃ from interface 1, monolayer MoS₂ under amorphous Al₂O₃; in charge 0, 0.4 Å into the monolayer MoS₂ from interface 1, monolayer MoS₂ under amorphous Al₂O₃ (started beside O134)", "note": "In HSE06 these two charges are never the lowest together. In HSE06's charge 0 the whole sheet has slid along the film, as only so small a cell allows. That is in its energy.", "HSE06": 3.94, "TASK": 3.99, "r²SCAN": 3.58}, {"member": "in charge +1, 1.1 Å into the amorphous Al₂O₃ from interface 1, monolayer MoS₂ under amorphous Al₂O₃; in charge 0, 2.4 Å into the amorphous Al₂O₃ from interface 1, monolayer MoS₂ under amorphous Al₂O₃ (started beside O154)", "note": "In HSE06 these two charges are never the lowest together. In HSE06's charge −1 one of the stack's own H atoms has left its bond (O199–H203) to form H₂, which makes another defect. Its energy and levels include that reaction.", "HSE06": 4.45, "HISS": 4.65, "TASK": 4.39, "r²SCAN": 3.88}, {"member": "in charge +1, 6.0 Å into the amorphous Al₂O₃ from interface 1, monolayer MoS₂ under amorphous Al₂O₃; in charge 0, 5.7 Å into the amorphous Al₂O₃ from interface 2, monolayer MoS₂ over amorphous Al₂O₃ (started beside O147)", "note": "In HSE06 these two charges are never the lowest together. Its own record counts from the other face of monolayer MoS₂, whose edge differs by -0.02 eV in HSE06.", "HSE06": 4.52, "HISS": 4.81, "TASK": 4.17, "r²SCAN": 3.92}], "agreement": {"margin": 0.05, "TASK against HSE06": {"on_each_member's_sign": {"agree": 3, "disagree": 0}, "on_each_pair's_order": {"agree": 2, "disagree": 1}, "mean_difference": -0.12, "mean_absolute_difference_as_percent_of_the_mean_size": 3.6, "mean_absolute_difference_in_changes_between_members_as_percent_of_their_mean_size": 69.0}, "r²SCAN against HSE06": {"on_each_member's_sign": {"agree": 3, "disagree": 0}, "on_each_pair's_order": {"agree": 2, "disagree": 0, "too_close_to_tell": 1}, "mean_difference": -0.51, "mean_absolute_difference_as_percent_of_the_mean_size": 11.9, "mean_absolute_difference_in_changes_between_members_as_percent_of_their_mean_size": 41.4}, "HISS against HSE06": {"on_each_member's_sign": {"agree": 2, "disagree": 0}, "on_each_pair's_order": {"agree": 1, "disagree": 0}, "mean_difference": 0.245, "mean_absolute_difference_as_percent_of_the_mean_size": 5.5, "mean_absolute_difference_in_changes_between_members_as_percent_of_their_mean_size": 128.6}}}]}